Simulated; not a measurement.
{"formula": "YZnB5O10", "space_group": "P2_1/c", "property": "band gap", "method": {"name": "HSE06, without phonons or spin–orbit coupling, but for the values that name the coupling", "program": "dft"}, "notes": ["Coordinates of k are in the reciprocal axes of the conventional cell."], "values": {"band_gap_eV": 7.27, "gap_type": "indirect", "valence_top_at": "zone-boundary point k = (0.5, 0.5, 0)", "conduction_bottom_at": "Γ", "least_direct_gap_eV": 7.34, "least_direct_gap_at": "Γ", "band_gap_with_spin_orbit_eV": 7.27}, "structure": {"cell": {"a": 8.54, "b": 7.599, "c": 12.257, "beta": 130.39}, "sites": [["Y", "4e", 0.056, 0.1824, 0.2408], ["Zn", "4e", 0.4789, 0.5908, 0.8728], ["B", "4e", 0.085, 0.6756, 0.6034], ["B", "4e", 0.151, 0.6027, 0.9906], ["B", "4e", 0.28, 0.0315, 0.0573], ["B", "4e", 0.3366, 0.5734, 0.254], ["B", "4e", 0.4768, 0.1878, 0.9119], ["O", "4e", 0.0248, 0.732, 0.9769], ["O", "4e", 0.0967, 0.1086, 0.9212], ["O", "4e", 0.116, 0.5565, 0.871], ["O", "4e", 0.1865, 0.7021, 0.2249], ["O", "4e", 0.2349, 0.5308, 0.6506], ["O", "4e", 0.3056, 0.532, 0.1219], ["O", "4e", 0.3118, 0.0927, 0.801], ["O", "4e", 0.3286, 0.6249, 0.5094], ["O", "4e", 0.4225, 0.1521, 0.4303], ["O", "4e", 0.4577, 0.1483, 0.1396]], "relaxed_in": "r²SCAN", "starting_structure": "a calculated one from the Open Quantum Materials Database"}, "ground_state": {"method": "r²SCAN", "program": "dft", "energy_above_hull_meV_per_atom": 0, "band_gap_eV": 5.98, "magnetic_order": "none"}, "notes_on_the_results": {"notes": ["Spin–orbit coupling doesn't change the gap in r²SCAN on this structure, and so is taken not to change HSE06's."], "on_the_method": {"known_error": "In our tests on 19 crystals other than halides to which it gave over 6 eV, HSE06 missed the measured gap, mostly an edge of absorption, by 0.65 eV on average, and was usually too narrow."}}, "run_times": {"this_property": ["HSE06 single point with band energies (68 atoms, 12 k-points, bands at 7 k-points): 85 s on 16 vCPUs (Intel Xeon).", "r²SCAN+SOC single point with band energies (68 atoms, 3×3×3 k-mesh, with a search for the band edges over many further k-points): 55 s on 16 vCPUs (AMD EPYC).", "Together these used 37 vCPU-minutes.", "Of these, the runs added for a study of the band edges with spin–orbit coupling (methods run: r²SCAN+SOC) used 15 vCPU-minutes.", "A calculation may also rest on runs that weren't added for it."]}}